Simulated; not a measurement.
{"stack_from_the_bottom_up": "RuAl(110) | 3 atomic planes of Ta-terminated rock-salt TaN(111) | RuAl(110)", "subject": "The electrical resistance and the adhesion of a thin crystalline layer between two conductors, as at the floor of a via in a chip's wiring.", "series": ["Conductors on both sides of 3 atomic planes of Ta-terminated rock-salt TaN(111) (what changes is the conductor, and with it the match of the lattices)", "RuAl(110) | 3 atomic planes of Ta-terminated rock-salt TaN(111) | another conductor (what changes is that conductor, and with it the match of the lattices)", "Films of Ta-terminated rock-salt TaN(111) between two crystals of RuAl(110) (what changes is the film's thickness)"], "method": {"structure": "Plane-wave PAW r²SCAN in our DFT code, at 0 K, with a smooth cutoff centred on 510 eV and no spin–orbit coupling. The slab has 196 atoms and 101 Å², with vacuum beyond it and a dipole correction. Its crystals share one plane lattice, at which each bulk was relaxed along the normal. Each lead's outer planes keep that bulk's spacing, and the upper ones move as one block. The rest was relaxed with 8 k-points in the plane and 0.2 eV of Gaussian smearing, without spin.", "search": "The learned potentials PET-MAD-XS and PET-MAD proposed forms, in 360 relaxations and short anneals. Those varied each crystal's translation and twin, and the number of each lead's atoms at its face (by whole formula units), which come from or go to its bulk. 2 of 2 independent searches ended within 0.01 J/m² of PET-MAD's lowest. r²SCAN relaxed 4 forms, and the lowest that kept both leads' crystals whole is given. The faces, their terminations and orientation, and the repeat were chosen, and not searched. The interfaces were kept sharp, so mixing and reaction weren't tried. A separate search, which let N move, follows the structure.", "resistance": "Landauer transmission at zero bias between two semi-infinite perfect crystals, from plane-wave PAW DFT in our DFT code, in r²SCAN, PBEsol and LAK (the meta-GGA of Lebeda, Aschebrock and Kümmel), all on one structure. The junction's potential comes from a slab of 356 atoms, with about 15 Å or more of each crystal, k-points that span 38 Å or more, a Gaussian smearing of 0.1 eV and no search for lower electronic states. Each crystal's potential comes from a bulk run of its own. The plane waves fade out smoothly around 510 eV in r²SCAN, 480 eV in PBEsol and 570 eV in LAK. The conductance per area, G, is averaged over the electrons' energies at 300 K, with the atoms at rest, and is summed over 50 inequivalent k-points in r²SCAN, on a fixed mesh of 16×6. With G₁ and G₂ the perfect crystals' ballistic conductances, the specific resistance is 1/G − (1/G₁ + 1/G₂)/2, a formula that takes the arriving electrons' directions to be randomised. 1 fΩ m² is 10⁻¹⁵ Ω m².", "adhesion": "The work of adhesion parts two materials. A bare lead is left with a perfect, pure face, for which any atoms come from or go to its bulk, and a film stays on its other side. The stack has the same layers from both ends, so only its upper side was parted. Each half keeps the stack's plane lattice, and was shaken and relaxed by r²SCAN, with no search for reconstructions. The energies are single points with 20 k-points and 0.15 eV of smearing, extrapolated to none, each with a search for lower electronic states, which tries other magnetic orders in r²SCAN only. PBEsol and RPBE use r²SCAN's structures, scaled evenly to their own mean volume of the two leads."}, "checks_and_errors": {"resistance": "This method missed its lab check. On sharp joins of 27 pairs of elemental metals, the main method differed from the resistances measured in cold, mostly sputtered multilayers by a factor of 1.8 on average, with 16 too high, and several off by over threefold. A magnet counted by a quarter of the sum of its two spins' resistances. Without the 4 pairs that mix most in those samples the mean factor was 1.6. Where two pairs' measurements differ by over 75%, it ordered them rightly 83% of the time. Through a layer of h-BN it was many orders of magnitude under the one measurement, whose transferred sheet may not have been in clean contact. We found no usable measurement for a conducting liner, a residue or a compound's join. As a second code, SIESTA with TBtrans repeated 88 of our smaller junctions in PBEsol, on the same structures and by the same formula. Of those, 53 had a liner or residue, and 81 were drawn at random. It gave no result on 2 more. It hadn't finished 2 more. Our DFT code's whole resistance differed from SIESTA's by a median 1.9%, and by at most 17%.", "adhesion": "Works of adhesion missed our lab check, on 12 similar pairs, nearly all with Cu. Clean cells at 0 K differed from the measurements, most of which were made hot, by 99% of their size on average (10 too high).", "our_tests_of_these_stacks": "In 12 stacks, longer leads with refined k-points moved the resistance by under 4%, but by 9% through graphene. In eight, denser k-points moved the work by under 1%. Relaxing 4 Å more of each lead moved the work by up to 3%, and the resistance by up to 4% in six joins and by 5, 9 and 21% through three crystalline films. In 11 such stacks drawn at random, a search of twice the effort from another seed found a form over 0.01 J/m² lower once, by 0.08 J/m². The match matters more: Mo(001) | TiN(001) | Mo(001) had about three times the resistance and twice the adhesion with Mo[100] along TiN[110], atom for atom, as with their cube axes aligned, at 8:9 cells. ", "limits": "The film has no vacancies or grain boundaries, and its atoms are at rest, so it lacks a real film's own resistivity, and its resistance needn't rise with its thickness. A real liner is often amorphous, off its formula or oxidised. A small repeat has no widely spaced misfit dislocations, and fixes the crystals' orientation and strain. The given work keeps TaN's Ta face ideal, both in the stack and bare, though the bare face is only a local minimum. "}, "layers_in_r²SCAN": {"lower RuAl": {"crystal": "CsCl type", "surface_cells": 8, "principal_strains_in_the_plane_percent": [1.4, -1.4], "strain_along_the_normal_percent": -0.1}, "TaN": {"crystal": "rock salt", "surface_cells": 12, "principal_strains_in_the_plane_percent": [3.0, -2.7], "height_from_its_lowest_atom_to_its_highest_A": 2.6, "mean_and_largest_distance_of_an_atom_from_its_crystal's_site_A": [0.21, 0.28], "least_angle_between_its_closest_rows_of_metal_atoms_and_those_of_the_crystal_below_deg": 7}, "upper RuAl": {"crystal": "CsCl type", "surface_cells": 8, "principal_strains_in_the_plane_percent": [1.4, -1.4], "strain_along_the_normal_percent": -0.1, "least_angle_between_its_closest_rows_of_metal_atoms_and_those_of_the_crystal_below_deg": 7}, "atoms_added_to_the_lower_and_the_upper_lead's_perfect_face": [0, 0]}, "resistance": {"by_method": {"r²SCAN": {"specific_resistance_fOhm_m2": 2.82, "conductance_per_fOhm_m2": 0.2811, "perfect_crystal's_ballistic_conductance_per_fOhm_m2": 1.35, "percent_of_channels_reflected": 79.2, "change_in_the_resistance_on_every_other_k_point_percent": 1.7}, "PBEsol": {"specific_resistance_fOhm_m2": 2.59, "conductance_per_fOhm_m2": 0.3012, "perfect_crystal's_ballistic_conductance_per_fOhm_m2": 1.36, "percent_of_channels_reflected": 77.9, "change_in_the_resistance_on_every_other_k_point_percent": 2.0}, "LAK": {"specific_resistance_fOhm_m2": 3.04, "conductance_per_fOhm_m2": 0.265, "perfect_crystal's_ballistic_conductance_per_fOhm_m2": 1.36, "percent_of_channels_reflected": 80.5, "change_in_the_resistance_on_every_other_k_point_percent": 0.0}}, "range_across_methods_as_percent_of_their_mean": 16.0, "what_it_adds_to_a_via_of_10_by_10_nm_in_r²SCAN_ohm": 28.2}, "adhesion": {"TaN | upper RuAl": {"work_of_adhesion_J_m2": {"r²SCAN": 5.31, "PBEsol": 5.4, "RPBE": 4.57}, "work_functions_of_the_parted_faces_in_r²SCAN_eV": {"lower half": 4.87, "upper half": 4.81}}}, "other_low_forms": [{"r²SCAN_energy_over_the_given_form_J_m2": 0.029, "r²SCAN_specific_resistance_fOhm_m2": 2.38}], "with_copper_for_comparison": {"Cu(111) | 3 atomic planes of Ta-terminated rock-salt TaN(111) | Cu(111)": {"specific_resistance_fOhm_m2": {"r²SCAN": 0.995, "PBEsol": 1.0, "LAK": 0.983}, "work_of_adhesion_J_m2": {"r²SCAN": 4.01, "PBEsol": 4.2, "RPBE": 3.21}, "notes": ["These values are for the TaN's ideal Ta face. The lowest form that we found with N moved out from beneath such a face (1 N at the lower face, where each plane has 9 sites) is 0.08 J/m² higher in r²SCAN (2% of that interface's work)."]}}, "bonds_and_charges_in_r²SCAN": {"lower RuAl | TaN": {"spacing_of_the_two_first_layers_A": 2.27, "their_ranges_of_heights_A": [0.34, 0.13], "pairs_of_the_two_materials": {"Al-N": {"shortest_A": 3.7}, "Al-Ta": {"shortest_A": 2.76, "within_3.19_A": {"per_nm2": 15.9, "mean_A": 2.94}}, "Ru-N": {"shortest_A": 3.54}, "Ru-Ta": {"shortest_A": 2.48, "within_3.48_A": {"per_nm2": 19.9, "mean_A": 2.77}}}, "atoms_at_the_interface": {"lower RuAl": {"Al": {"atoms": 8, "mean_bader_charge_e": 1.92, "mean_hirshfeld_moment_muB": 0.0}, "Ru": {"atoms": 8, "mean_bader_charge_e": -2.05, "mean_hirshfeld_moment_muB": 0.01}}, "TaN": {"Ta": {"atoms": 12, "mean_bader_charge_e": 1.25, "mean_hirshfeld_moment_muB": 0.0}}}}, "TaN | upper RuAl": {"spacing_of_the_two_first_layers_A": 2.27, "their_ranges_of_heights_A": [0.13, 0.34], "pairs_of_the_two_materials": {"N-Al": {"shortest_A": 3.7}, "N-Ru": {"shortest_A": 3.54}, "Ta-Al": {"shortest_A": 2.76, "within_3.19_A": {"per_nm2": 15.9, "mean_A": 2.94}}, "Ta-Ru": {"shortest_A": 2.48, "within_3.48_A": {"per_nm2": 19.9, "mean_A": 2.77}}}, "atoms_at_the_interface": {"TaN": {"Ta": {"atoms": 12, "mean_bader_charge_e": 1.25, "mean_hirshfeld_moment_muB": 0.0}}, "upper RuAl": {"Ru": {"atoms": 8, "mean_bader_charge_e": -2.05, "mean_hirshfeld_moment_muB": 0.01}, "Al": {"atoms": 8, "mean_bader_charge_e": 1.92, "mean_hirshfeld_moment_muB": 0.0}}}}, "the leads' deeper relaxed planes": {"lower RuAl": {"Al": {"atoms": 16, "mean_bader_charge_e": 2.09, "mean_hirshfeld_moment_muB": 0.0}, "Ru": {"atoms": 16, "mean_bader_charge_e": -2.28, "mean_hirshfeld_moment_muB": 0.04}}, "upper RuAl": {"Ru": {"atoms": 16, "mean_bader_charge_e": -2.28, "mean_hirshfeld_moment_muB": 0.04}, "Al": {"atoms": 16, "mean_bader_charge_e": 2.09, "mean_hirshfeld_moment_muB": 0.0}}}, "net_bader_charge_e_per_nm2": {"lower RuAl": -4.0, "TaN": 7.9, "upper RuAl": -4.0}}, "notes": ["These values are for the TaN's ideal Ta face. The lowest form that we found with N moved out from beneath such a face (1 N at the lower face, where each plane has 12 sites) is 0.16 J/m² higher in r²SCAN (3% of that interface's work).", "r²SCAN found moments of up to 0.3 μB in the stack, 0.3 μB in the lower half and 0.4 μB in the upper half, counting the slab's far faces. The other methods' single points lost them, so those moments may be an artefact of r²SCAN."], "structure": {"about": "The relaxed slab. Its first 32 atoms and its next 32 are perfect crystal, which the lower and the upper lead continue.", "cell_A": [[6.05, 0.0, 0.0], [0.0, 16.6345, 0.0], [0.0, 0.0, 38.0]], "atoms_A": [["Al", 1.512, 10.397, 8.607], ["Al", 1.512, 14.555, 8.607], ["Al", 1.512, 2.079, 8.607], ["Al", 1.512, 6.238, 8.607], ["Al", 4.537, 10.397, 8.607], ["Al", 4.537, 14.555, 8.607], ["Al", 4.537, 2.079, 8.607], ["Al", 4.537, 6.238, 8.607], ["Ru", 0.0, 8.317, 8.607], ["Ru", 0.0, 12.476, 8.607], ["Ru", 0.0, 0.0, 8.607], ["Ru", 0.0, 4.159, 8.607], ["Ru", 3.025, 8.317, 8.607], ["Ru", 3.025, 12.476, 8.607], ["Ru", 3.025, 0.0, 8.607], ["Ru", 3.025, 4.159, 8.607], ["Al", 1.512, 8.317, 6.5], ["Al", 1.512, 12.476, 6.5], ["Al", 1.512, 0.0, 6.5], ["Al", 1.512, 4.159, 6.5], ["Al", 4.537, 8.317, 6.5], ["Al", 4.537, 12.476, 6.5], ["Al", 4.537, 0.0, 6.5], ["Al", 4.537, 4.159, 6.5], ["Ru", 0.0, 6.238, 6.5], ["Ru", 0.0, 10.397, 6.5], ["Ru", 0.0, 14.555, 6.5], ["Ru", 0.0, 2.079, 6.5], ["Ru", 3.025, 6.238, 6.5], ["Ru", 3.025, 10.397, 6.5], ["Ru", 3.025, 14.555, 6.5], ["Ru", 3.025, 2.079, 6.5], ["Ru", -0.002, 14.353, 28.364], ["Ru", -0.002, 10.195, 28.364], ["Ru", -0.002, 6.036, 28.364], ["Ru", -0.002, 1.877, 28.364], ["Ru", 3.023, 14.353, 28.364], ["Ru", 3.023, 10.195, 28.364], ["Ru", 3.023, 6.036, 28.364], ["Ru", 3.023, 1.877, 28.364], ["Al", 4.536, 12.274, 28.364], ["Al", 4.536, 8.115, 28.364], ["Al", 4.536, 3.957, 28.364], ["Al", 4.536, 16.433, 28.364], ["Al", 1.511, 12.274, 28.364], ["Al", 1.511, 8.115, 28.364], ["Al", 1.511, 3.957, 28.364], ["Al", 1.511, 16.433, 28.364], ["Ru", -0.002, 12.274, 30.47], ["Ru", -0.002, 8.115, 30.47], ["Ru", -0.002, 3.957, 30.47], ["Ru", -0.002, 16.433, 30.47], ["Ru", 3.023, 12.274, 30.47], ["Ru", 3.023, 8.115, 30.47], ["Ru", 3.023, 3.957, 30.47], ["Ru", 3.023, 16.433, 30.47], ["Al", 4.536, 10.195, 30.47], ["Al", 4.536, 6.036, 30.47], ["Al", 4.536, 1.877, 30.47], ["Al", 4.536, 14.353, 30.47], ["Al", 1.511, 10.195, 30.47], ["Al", 1.511, 6.036, 30.47], ["Al", 1.511, 1.877, 30.47], ["Al", 1.511, 14.353, 30.47], ["Al", 1.735, 16.586, 14.835], ["Al", 1.38, 4.16, 14.814], ["Al", 1.29, 8.268, 14.835], ["Al", 1.645, 12.476, 14.815], ["Al", 4.76, 16.586, 14.835], ["Al", 4.405, 4.16, 14.814], ["Al", 4.315, 8.268, 14.835], ["Al", 4.67, 12.476, 14.815], ["Ru", 0.289, 14.529, 15.076], ["Ru", 0.126, 2.053, 15.158], ["Ru", 5.761, 6.212, 15.076], ["Ru", 5.924, 10.369, 15.159], ["Ru", 3.314, 14.529, 15.076], ["Ru", 3.151, 2.053, 15.158], ["Ru", 2.736, 6.212, 15.076], ["Ru", 2.899, 10.369, 15.159], ["Al", 1.61, 14.554, 12.778], ["Al", 1.552, 2.07, 12.846], ["Al", 1.415, 6.237, 12.778], ["Al", 1.473, 10.387, 12.847], ["Al", 4.635, 14.554, 12.778], ["Al", 4.577, 2.07, 12.846], ["Al", 4.44, 6.237, 12.778], ["Al", 4.498, 10.387, 12.847], ["Ru", 0.054, 12.481, 12.821], ["Ru", 0.102, -0.01, 12.835], ["Ru", 5.996, 4.164, 12.819], ["Ru", 5.948, 8.307, 12.835], ["Ru", 3.079, 12.481, 12.821], ["Ru", 3.127, -0.01, 12.835], ["Ru", 2.971, 4.164, 12.819], ["Ru", 2.923, 8.307, 12.835], ["Al", 1.533, 12.473, 10.697], ["Al", 1.551, 0.005, 10.705], ["Al", 1.492, 4.156, 10.696], ["Al", 1.475, 8.323, 10.705], ["Al", 4.558, 12.473, 10.697], ["Al", 4.576, 0.005, 10.705], ["Al", 4.517, 4.156, 10.696], ["Al", 4.5, 8.323, 10.705], ["Ru", 6.036, 10.397, 10.72], ["Ru", 0.04, 14.559, 10.69], ["Ru", 0.013, 2.08, 10.72], ["Ru", 6.01, 6.242, 10.69], ["Ru", 3.012, 10.397, 10.72], ["Ru", 3.065, 14.559, 10.69], ["Ru", 3.038, 2.08, 10.72], ["Ru", 2.985, 6.242, 10.69], ["Ta", 2.001, 14.607, 17.184], ["Ta", 5.026, 14.607, 17.184], ["Ta", 0.653, 11.752, 17.318], ["Ta", 3.678, 11.752, 17.318], ["Ta", 5.481, 8.978, 17.235], ["Ta", 2.456, 8.978, 17.236], ["Ta", 4.048, 6.288, 17.184], ["Ta", 1.023, 6.288, 17.184], ["Ta", 2.371, 3.435, 17.316], ["Ta", 5.396, 3.435, 17.316], ["Ta", 0.569, 0.662, 17.236], ["Ta", 3.594, 0.662, 17.236], ["N", 2.124, 12.827, 18.463], ["N", 5.149, 12.827, 18.463], ["N", 0.899, 9.843, 18.508], ["N", 3.924, 9.843, 18.508], ["N", 5.571, 7.176, 18.485], ["N", 2.546, 7.176, 18.485], ["N", 3.923, 4.507, 18.465], ["N", 0.898, 4.507, 18.465], ["N", 2.125, 1.53, 18.505], ["N", 5.15, 1.53, 18.505], ["N", 0.477, 15.494, 18.485], ["N", 3.502, 15.494, 18.485], ["Ta", 0.567, 13.692, 19.735], ["Ta", 3.592, 13.692, 19.735], ["Ta", 5.395, 10.919, 19.652], ["Ta", 2.37, 10.919, 19.652], ["Ta", 4.047, 8.063, 19.786], ["Ta", 1.022, 8.063, 19.786], ["Ta", 2.454, 5.374, 19.735], ["Ta", 5.479, 5.374, 19.734], ["Ta", 0.653, 2.601, 19.654], ["Ta", 3.678, 2.601, 19.654], ["Ta", 5.025, 16.383, 19.786], ["Ta", 2.0, 16.383, 19.786], ["Ru", 5.922, 3.983, 21.812], ["Ru", 0.287, 16.459, 21.894], ["Ru", 0.125, 12.301, 21.811], ["Ru", 5.759, 8.142, 21.894], ["Ru", 2.897, 3.983, 21.812], ["Ru", 3.312, 16.459, 21.894], ["Ru", 3.15, 12.301, 21.811], ["Ru", 2.734, 8.142, 21.894], ["Al", 4.668, 1.876, 22.156], ["Al", 4.759, 14.402, 22.135], ["Al", 4.404, 10.194, 22.155], ["Al", 4.313, 6.084, 22.135], ["Al", 1.643, 1.876, 22.156], ["Al", 1.734, 14.402, 22.135], ["Al", 1.379, 10.194, 22.155], ["Al", 1.288, 6.084, 22.135], ["Ru", 0.052, 1.872, 24.151], ["Ru", 0.1, 14.363, 24.135], ["Ru", 5.995, 10.189, 24.15], ["Ru", 5.946, 6.046, 24.135], ["Ru", 3.077, 1.872, 24.151], ["Ru", 3.125, 14.363, 24.135], ["Ru", 2.97, 10.189, 24.15], ["Ru", 2.921, 6.046, 24.135], ["Al", 4.634, 16.433, 24.192], ["Al", 4.576, 12.284, 24.124], ["Al", 4.438, 8.116, 24.193], ["Al", 4.496, 3.966, 24.124], ["Al", 1.609, 16.433, 24.192], ["Al", 1.551, 12.284, 24.124], ["Al", 1.413, 8.116, 24.193], ["Al", 1.471, 3.966, 24.124], ["Ru", 0.038, 16.428, 26.28], ["Ru", 0.012, 12.273, 26.25], ["Ru", 6.008, 8.111, 26.28], ["Ru", 6.035, 3.956, 26.251], ["Ru", 3.063, 16.428, 26.28], ["Ru", 3.037, 12.273, 26.25], ["Ru", 2.983, 8.111, 26.28], ["Ru", 3.01, 3.956, 26.251], ["Al", 4.574, 14.348, 26.265], ["Al", 4.516, 10.198, 26.274], ["Al", 4.498, 6.031, 26.265], ["Al", 4.556, 1.88, 26.274], ["Al", 1.549, 14.348, 26.265], ["Al", 1.491, 10.198, 26.274], ["Al", 1.473, 6.031, 26.265], ["Al", 1.531, 1.88, 26.274]]}, "forms_with_N_moved_into_an_interface": {"method": "A separate search moved N from the plane just beneath either Ta face into the interface, and left vacancies. An N counts as moved if it ends beyond the outer Ta plane's mean height. In 405 relaxations, the learned potentials PET-MAD-XS and PET-MAD varied how many moved, their places and the crystals' translation. r²SCAN relaxed their lowest form for 2 counts of moved N. The share between the two faces is the potentials' choice, and an energy covers both. N wasn't taken from deeper planes or dissolved in a neighbour, so a lower form may well exist, and no barrier was calculated. The single points, transmissions and partings are made as for the given form, and the last two only where this one is lower.", "r²SCAN_energy_over_the_lowest_ideal_form_on_the_relaxations'_k_points_J_m2": {"1 N at the lower face and 0 at the upper": 0.16, "2 N at the lower face and 0 at the upper": 0.28}, "the_lowest": {"form": "At lower RuAl | TaN, 1 N, for a plane's 12, lies 1.0 Å beyond the mean height of the TaN's outer Ta plane, and 2.0 Å from the nearest atom (Al) of the other material.", "single_point_energy_over_the_given_form_J_m2": {"r²SCAN": 0.16, "PBEsol": 0.14, "RPBE": 0.13}, "notes": ["r²SCAN gives this form or the given one moments, in separate searches, so part of their difference may be one of magnetic state."]}}, "run_times": ["r²SCAN relaxation of a bulk crystal, in our DFT code (2 atoms): 8 s on 16 vCPUs (AMD EPYC).", "r²SCAN relaxation of a bulk crystal, in our DFT code (2 atoms): 6 s on 8 vCPUs (AMD EPYC).", "r²SCAN relaxation of the bulk crystals on their common plane lattice, in our DFT code (2 atoms): 88 s on 16 vCPUs (AMD EPYC).", "search for the stack's forms with the learned potentials PET-MAD-XS and PET-MAD, 2 runs (196 atoms): 899 to 908 s each on 16 vCPUs (AMD EPYC).", "r²SCAN relaxation of the stack, in our DFT code, 4 runs (196 atoms): 617 to 1,745 s each on 32 vCPUs (AMD EPYC, AMD EPYC 9755, Intel Xeon).", "r²SCAN single point, in our DFT code, in which at least one calculation stopped for want of memory, 2 runs: 834 to 1,443 s each on 32 vCPUs (AMD EPYC 9755, Intel Xeon).", "r²SCAN single point, in our DFT code, 4 runs (116 to 196 atoms): 122 to 215 s each on one H100.", "r²SCAN relaxation of one of the parted halves, in our DFT code (116 atoms): 18 s on one H100.", "PBEsol relaxation of a bulk crystal, in our DFT code (2 atoms): 12 s on 16 vCPUs (AMD EPYC).", "PBEsol single point, in our DFT code, 4 runs (80 to 196 atoms): 16 to 47 s each on one H100.", "RPBE relaxation of a bulk crystal, in our DFT code (2 atoms): 10 s on 16 vCPUs (AMD EPYC).", "RPBE single point, in our DFT code, 4 runs (80 to 196 atoms): 17 to 54 s each on one H100.", "r²SCAN relaxation of one of the parted halves, in our DFT code (80 atoms): 252 s on 16 vCPUs (Intel Xeon).", "r²SCAN single point, in our DFT code (80 atoms): 1,580 s on 16 vCPUs (AMD EPYC).", "r²SCAN transmission in our DFT code, 2 runs (356 atoms): 188 to 192 s each on one H100.", "PBEsol transmission in our DFT code (356 atoms): 158 s on one H100.", "LAK transmission in our DFT code (356 atoms): 226 s on one H100.", "search for forms with N moved into an interface with the learned potentials PET-MAD-XS and PET-MAD (196 atoms): 1,225 s on 16 vCPUs (Intel Xeon).", "r²SCAN relaxation of the stack, in our DFT code, 2 runs (196 atoms): 52 to 55 s each on one H100."]}